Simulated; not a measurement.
{"formula": "Pb7Bi4Se13", "space_group": "C2/m", "property": "relaxed structure and ground state", "method": {"name": "optB86b-vdW", "program": "VASP 6.6.1", "in_general": "The crystal is relaxed with density functional theory in VASP, a plane-wave PAW code, using optB86b-vdW, a nonlocal van der Waals functional, with spin. DFT starts from a learned potential's guess (PET-MAD or PET-OMat) where that lies near the starting structure, and from the starting structure too where the guess goes far. A few collinear magnetic orders are tried wherever a moment survives, and the relaxation keeps the starting symmetry unless such an order lowers it. All this is at 0 K, for perfectly ordered crystals, without zero-point energy, spin–orbit coupling or a Hubbard U. VASP gives the energies, forces and stresses, and our own optimiser moves the atoms and the cell, with the stress corrected for the finite cutoff.", "caveats": ["Spin–orbit coupling, which is left out, may narrow or close this gap. In our tests on 266 insulators with bismuth, pooled over methods from PBE and r²SCAN to hybrids and G₀W₀, it took 0.45 eV off the gap in the median, and up to 1.7.", "The real crystal has Pb and Bi partly mixed. This is an ordered model of it."]}, "structure": {"cell": {"a": 14.149, "b": 4.242, "c": 23.667, "beta": 96.79}, "sites": [["Pb", "2a", 0, 0, 0], ["Pb", "4i", 0.1475, 0, 0.541], ["Pb", "4i", 0.2619, 0, 0.2842], ["Pb", "4i", 0.4791, 0, 0.1633], ["Bi", "4i", 0.2577, 0, 0.9138], ["Bi", "4i", 0.4413, 0, 0.6233], ["Se", "2d", 0, 0.5, 0.5], ["Se", "4i", 0.0788, 0, 0.6527], ["Se", "4i", 0.1201, 0, 0.1185], ["Se", "4i", 0.1519, 0, 0.8057], ["Se", "4i", 0.2075, 0, 0.409], ["Se", "4i", 0.3665, 0, 0.0398], ["Se", "4i", 0.383, 0, 0.7321]], "relaxed_in": "optB86b-vdW", "starting_structure": "a calculated one from the Materials Project", "before_relaxation": {"space_group": "C2/m", "cell": {"a": 14.303, "b": 4.3, "c": 23.938, "beta": 97.31}, "sites": [["Pb", "2a", 0, 0, 0], ["Pb", "4i", 0.1465, 0, 0.542], ["Pb", "4i", 0.2673, 0, 0.2819], ["Pb", "4i", 0.4892, 0, 0.1632], ["Bi", "4i", 0.2515, 0, 0.9133], ["Bi", "4i", 0.4385, 0, 0.6227], ["Se", "2d", 0, 0.5, 0.5], ["Se", "4i", 0.0767, 0, 0.6525], ["Se", "4i", 0.1264, 0, 0.1182], ["Se", "4i", 0.1423, 0, 0.8068], ["Se", "4i", 0.2078, 0, 0.4104], ["Se", "4i", 0.3684, 0, 0.0399], ["Se", "4i", 0.3769, 0, 0.7303]]}}, "values": {"volume_Å3_per_atom": 29.39, "density_g_per_cm3": 7.8, "formation_energy_eV_per_atom": -0.478, "band_gap_eV": 0.52, "least_direct_gap_eV": 0.52, "magnetic_order": "none"}, "notes_on_the_results": {"notes": ["Relaxed Pb₇Bi₄Se₁₃: space group C2/m, 24 atoms in the primitive cell, 29.39 Å³ per atom, 7.80 g/cm³", "Neighbours: Pb1, Pb2 and Pb4 have 6 Se at 2.92 to 3.33 Å [PbSe₆ octahedron, uneven bonds, angles 84 to 99°]. Pb3 has 7 Se at 2.94 to 3.34 Å. Bi1 and Bi2 have 6 Se at 2.80 to 3.19 Å [BiSe₆ octahedron, uneven bonds, angles 84 to 94°]. Se1 has 4 Pb at 3.05 Å and 2 Bi at 3.13 Å. Se2 has 2 Bi at 2.91 Å and 3 Pb (1 at 2.92 and 2 at 3.32 Å). Se3 has 2 Bi at 2.90 Å and 3 Pb (1 at 3.10 and 2 at 3.18 Å). Se4 has 1 Bi at 2.81 Å and 4 Pb (2 at 2.97 and 2 at 3.34 Å). Se5 has 2 Bi at 3.02 Å and 4 Pb (2 at 3.09, 1 at 3.14 and 1 at 3.33 Å). Se6 has 3 Bi (2 at 3.04 and 1 at 3.19 Å) and 3 Pb (2 at 3.06 and 1 at 3.16 Å). Se7 has 1 Bi at 2.80 Å and 3 Pb (2 at 2.94 and 1 at 2.96 Å).", "DFT ends in this structure both from the starting structure and from a learned potential's guess.", "Formation energy: −0.478 eV per atom, from fcc Pb (space group Fm-3m), rhombohedral Bi (space group R-3m) and trigonal Se (space group P3_121).", "Magnetism: no moments survive from a start with parallel spins.", "Band gap (optB86b-vdW): 0.52 eV, direct, at the zone-boundary point k = (1, 0, −0.5). Spin–orbit coupling, which is left out, may narrow or close this gap. In our tests on 266 insulators with bismuth, pooled over methods from PBE and r²SCAN to hybrids and G₀W₀, it took 0.45 eV off the gap in the median, and up to 1.7. Here k is in the reciprocal axes of the conventional cell."]}, "run_times": {"this_calculation": ["The learned potential PET-MAD, first guess at the structure, which DFT may not use (24 atoms): 15 s on 4 vCPUs (AMD EPYC).", "VASP, optB86b-vdW single point, 3 runs (24 atoms): from 2.0 min (12 k-points, spin-polarised, light settings) to 6.0 min (40 k-points) on 32 vCPUs, summing to 10 min.", "The learned potential PET-OMat, finite-difference Hessian to precondition DFT's relaxation, 2 runs (24 atoms): 14 to 15 s each on 4 vCPUs (AMD EPYC).", "VASP, optB86b-vdW relaxation, 2 runs (24 atoms, 5 steps): 9.4 min (12 k-points) and 18 min (20 k-points) on 32 vCPUs.", "VASP, optB86b-vdW single point with band energies (24 atoms, 40 k-points, bands at 148 k-points): 30 min on 32 vCPUs (Intel Xeon).", "Together these used 36 vCPU-hours."]}}